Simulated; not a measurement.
{"formula": "Cu4CrSe4", "space_group": "I-42m", "property": "Bader charges", "method": {"name": "r²SCAN, with Bader's analysis of the density", "program": "our DFT code", "known_error": "In our tests on over 100 crystals, our DFT code's and VASP's mean charges of an element differed by 0.01 e in the median, and by about 0.3 e at most, in perchlorates, where our DFT code's match a calculation with all the electrons."}, "notes": ["A Bader charge is not an oxidation state: in a salt it's usually smaller, and in an alloy it also counts how the atoms share the space.", "Our own script averages the atoms' charges, and gives any maximum of the density on a bond between two like atoms of a non-metal or metalloid to those atoms.", "Electrons between the atoms, as in an electride, count as an atom's unless the density has a maximum there.", "The remaining notes are on the crystal's structure and ground state.", "r²SCAN can give a metal moments that are too large, or that the real one lacks, and can choose the wrong order."], "structure": {"cell": {"a": 5.578, "c": 11.234}, "sites": [["Cu", "4c", 0, 0.5, 0], ["Cu", "4e", 0, 0, 0.2461], ["Cr", "2a", 0, 0, 0], ["Se", "8i", 0.2502, 0.2502, 0.1252]], "relaxed_in": "r²SCAN", "starting_structure": "a calculated one from the Alexandria database"}, "values": {"mean_charges_e": {"Cu": 0.43, "Cr": 1.08, "Se": -0.7}, "mean_basin_volumes_Å3": {"Cu": 14.5, "Cr": 11.4, "Se": 26.4}}, "ground_state": {"method": "r²SCAN", "program": "our DFT code", "energy_above_hull_meV_per_atom": 89, "magnetic_order": "ferromagnetic"}, "run_times": {"this_property": ["Our DFT code, r²SCAN single point with Bader charges (9 atoms, 600 k-points, spin-polarised): 44 s on 16 vCPUs (AMD EPYC)."]}}